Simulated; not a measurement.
{"formula": "Mg2Ir3Ge", "space_group": "R-3m", "property": "electric field gradients and quadrupole couplings", "method": {"name": "r²SCAN", "program": "dft", "known_error": "These runs use's own PAW data, which differ from the ground state's."}, "notes": ["The gradients are for atoms at rest. Vzz is the tensor's principal value of largest size. A coupling is the size of eQVzz/h, for the isotope's tabulated quadrupole moment Q (Stone, IAEA, INDC(NDS)-0833, 2021).", "Spin–orbit coupling is left out, which can move the gradients at and beside Ir. In our tests it moved some heavy elements' by next to nothing, and Bi's in Bi₂Se₃ by over half."], "caution": "Some of these results are doubtful; see the notes after them.", "values": {"sites": {"Mg": {"Vzz_1e21_V_per_m2": -1.04, "asymmetry": 0.0, "isotope": "25Mg", "quadrupole_coupling_size_MHz": 5.0, "highest_NQR_line_MHz": 1.5}, "Ir": {"Vzz_1e21_V_per_m2": -26.2, "asymmetry": 0.07, "Vzz_axis": "at 44° to its shortest bond (to Ge)", "isotope": "191Ir", "quadrupole_coupling_size_MHz": 516, "highest_NQR_line_MHz": 258}, "Ge": {"Vzz_1e21_V_per_m2": -11.1, "asymmetry": 0.0, "isotope": "73Ge", "quadrupole_coupling_size_MHz": 52.6, "highest_NQR_line_MHz": 8.77}}}, "structure": {"cell": {"a": 5.374, "c": 11.55}, "sites": [["Mg", "6c", 0, 0, 0.3755], ["Ir", "9d", 0.5, 0, 0.5], ["Ge", "3a", 0, 0, 0]], "relaxed_in": "r²SCAN", "starting_structure": "a calculated one from the Alexandria database"}, "ground_state": {"method": "r²SCAN", "program": "dft", "energy_above_hull_meV_per_atom": 75, "magnetic_order": "none"}, "notes_on_the_results": {"notes": ["Among the atoms of Ir, Vzz lies along 3 different directions.", "By Löwdin's projections in the DFT code, Ir's d orbitals hold 8.28 electrons, and dxy + dx²−y² − (dxz + dyz)/2 − dz² is +0.33, with z along the axis of Vzz. These counts move charge from anions to cations, so they compare only between sites with like neighbours, and to about 0.03 electron. A positive imbalance makes Vzz more positive, but uneven p orbitals, which aren't counted, often outweigh it.", "The gradient at Ir is less sure than the known error says.", "At Mg and Ge, a coarser mesh of k-points may change the gradient by up to a quarter, or by 0.04 × 10²¹ V/m² where it is small.", "The remaining notes are on the crystal's structure and ground state.", "The crystal lies 75 meV per atom above another structure of this formula, one from our own calculations in space group P-3m1."]}, "run_times": {"this_property": ["r²SCAN single point with electric field gradients (6 atoms, 17×17×17 k-mesh): 25 s on 4 vCPUs (AMD EPYC).", "r²SCAN single point with electric field gradients on a coarser k-mesh as a check (6 atoms, 13×13×13 k-mesh): 31 s on 4 vCPUs (Intel Xeon).", "r²SCAN single point (6 atoms, 10×10×10 k-mesh, spin-polarised): 73 s on 4 vCPUs (AMD EPYC).", "Together these used 8.6 vCPU-minutes."]}}